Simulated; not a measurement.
{"formula": "Ti2Pd9Ag", "space_group": "P4/mmm", "property": "Bader charges", "method": {"name": "r²SCAN, with Bader's analysis of the density", "program": "our DFT code", "known_error": "In our tests on over 100 crystals, our DFT code's and VASP's mean charges of an element differed by 0.01 e in the median, and by about 0.3 e at most, in perchlorates, where our DFT code's match a calculation with all the electrons."}, "notes": ["Sites are numbered by element in the order of the structure's list, and are given only where an element's atoms differ by 0.05 e or more.", "A Bader charge is not an oxidation state: in a salt it's usually smaller, and in an alloy it also counts how the atoms share the space.", "Our own script averages the atoms' charges, and gives any maximum of the density on a bond between two like atoms of a non-metal or metalloid to those atoms.", "Electrons between the atoms, as in an electride, count as an atom's unless the density has a maximum there."], "values": {"mean_charges_e": {"Ti": 1.6, "Pd": -0.37, "Ag": 0.1}, "charges_of_unlike_sites_e": {"Pd1": -0.12, "Pd2": -0.49, "Pd3": -0.45, "Pd4": -0.32}, "mean_basin_volumes_Å3": {"Ti": 9.5, "Pd": 16.2, "Ag": 15.4}}, "structure": {"cell": {"a": 3.918, "c": 11.743}, "sites": [["Ti", "2g", 0, 0, 0.3294], ["Pd", "1c", 0.5, 0.5, 0], ["Pd", "2e", 0, 0.5, 0.5], ["Pd", "2h", 0.5, 0.5, 0.3382], ["Pd", "4i", 0, 0.5, 0.1763], ["Ag", "1a", 0, 0, 0]], "relaxed_in": "r²SCAN", "starting_structure": "a calculated one from the Alexandria database"}, "ground_state": {"method": "r²SCAN", "program": "our DFT code", "energy_above_hull_meV_per_atom": 3, "magnetic_order": "none"}, "run_times": {"this_property": ["Our DFT code, r²SCAN single point with Bader charges (12 atoms, 486 k-points): 39 s on 4 vCPUs (AMD EPYC)."]}}